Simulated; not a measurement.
{"formula": "NaH2PO4·H2O", "space_group": "Pna2_1", "property": "piezoelectric response", "method": {"name": "r²SCAN, from the Berry phases and stresses of strained cells, the Born charges and the vibrations at Γ, at 0 K", "program": "dft", "known_error": "In our tests of r²SCAN on three crystals like wurtzite, d₃₃ was 2 to 20% from the measured one, and a soft crystal's coefficients, or those whose electrons' and atoms' parts largely cancel, can be much further off."}, "notes": ["The H nuclei's zero-point motion is left out, and can change the response greatly where a hydrogen bond is short or a group of atoms turns easily.", "The coefficients are the independent ones of one domain, in Voigt's notation, with x along a and y in the plane of a and b. e is for a held strain, and d for a free crystal. Both change sign in the inverted crystal.", "The remaining notes are on the crystal's structure and ground state.", "The gap in r²SCAN is typically 20 to 30% too narrow, by our tests."], "caution": "The crystal's structure or ground state is in some doubt; see the notes after the results.", "values": {"largest_longitudinal_e_C_per_m2": 0.17, "largest_longitudinal_d_pC_per_N": 3.9, "largest_shear_d_pC_per_N": 3.9, "size_of_hydrostatic_d_pC_per_N": 3.3, "largest_longitudinal_g_mV_m_per_N": 77.7, "largest_thickness_coupling_k2_percent": 1.3, "largest_shear_thickness_coupling_k2_percent": 0.6, "largest_clamped_film_e31f_C_per_m2": 0.06, "largest_harvesting_figure_GPa": 0.08, "e_C_per_m2": {"e15": -0.01, "e24": -0.07, "e31": -0.01, "e32": -0.11, "e33": -0.17}, "d_pC_per_N": {"d15": -0.5, "d24": -3.7, "d31": 1.3, "d32": -0.7, "d33": -3.9}, "elastic_constants_GPa": {"C11": 64.6, "C12": 27.4, "C13": 20.2, "C22": 68.5, "C23": 23.7, "C33": 47.8, "C44": 18.0, "C55": 15.5, "C66": 15.2}}, "structure": {"cell": {"a": 7.567, "b": 7.823, "c": 7.344}, "sites": [["Na", "4a", 0.0015, 0.0154, 0], ["H", "4a", 0.0521, 0.3913, 0.0197], ["H", "4a", 0.1929, 0.7323, 0.7712], ["H", "4a", 0.2128, 0.6607, 0.1347], ["H", "4a", 0.2226, 0.4086, 0.2571], ["P", "4a", 0.1251, 0.3765, 0.7354], ["O", "4a", 0.0425, 0.5462, 0.1546], ["O", "4a", 0.076, 0.2984, 0.9281], ["O", "4a", 0.1657, 0.2119, 0.6195], ["O", "4a", 0.163, 0.8534, 0.7687], ["O", "4a", 0.2202, 0.9953, 0.2471]], "relaxed_in": "r²SCAN", "starting_structure": "a calculated one from the Materials Project"}, "ground_state": {"method": "r²SCAN", "program": "dft", "energy_above_hull_meV_per_atom": 1, "magnetic_order": "none"}, "notes_on_the_results": {"notes": ["The longitudinal e is largest in size along c, at −0.17 C/m². Of that, −0.14 comes from the electrons with the atoms held, and −0.03 from the atoms' shifts.", "A plate's most nearly longitudinal thickness vibration has a coupling k² of up to 1.3%, with the plate's normal along c. Along it, the static permittivity with the cell held is 5.5, and the stiffness against stretching is 48 GPa. A shear thickness vibration's k² is up to 0.6%, with the normal along (x, y, z) = (0.59, 0.00, 0.81). Its motion is along (x, y, z) = (0.75, 0.00, −0.66), with an e of 0.07 C/m² in size and a stiffness at zero field of 17.5 GPa. The static permittivity along that normal is 5.4.", "In a film that its substrate holds in the plane, the transverse coefficient e₃₁,f, which is the charge on its faces for a stretch in the plane, is up to 0.06 C/m² in size, with the film's normal along c. With that normal, e₃₁,f is +0.06 C/m² for a stretch along (x, y, z) = (1.00, 0.00, 0.00), against −0.02 for one across that. Of the +0.06, +0.11 comes from the electrons with the atoms held, and −0.05 from the atoms' shifts, to which the vibration at 989 cm⁻¹ (65% O and 29% P, by kinetic energy) gives −0.16. The harvesting figure e₃₁,f²/ε is up to 0.08 GPa, with the normal along c, where the film's relative permittivity is 5.6.", "In size, the largest longitudinal d is 3.9 pC/N, along c. The largest voltage coefficient g of a plate with electrodes on its faces, which is d over the free crystal's permittivity, both along its normal, is 77.7 mV m/N, along c. The largest shear coefficient of any cut is 3.9 pC/N in size, with the field along (x, y, z) = (0.59, 0.00, 0.81), and the shear in a plane that contains the field. The hydrostatic coefficient, which is the polarisation that an equal pressure on all sides gives, is 3.3 pC/N in size. For a field along the polar axis, in whichever sense gives the larger result, the least of the three principal strain coefficients is −1.3 pC/N.", "The remaining notes are on the crystal's structure and ground state.", "Learned potentials relaxed some other structures of this formula and put them higher, and DFT didn't calculate them, so one may still be lower."]}, "run_times": {"this_property": ["r²SCAN DFPT Γ-point phonons, permittivity and Born charges with their ground state (44 atoms, 3×3×3 k-mesh, further k-points of its own for the field's response): 3.3 min on 16 vCPUs (Intel Xeon).", "r²SCAN single point with Berry-phase polarisation, 7 runs (44 atoms, 4×4×4 k-mesh): 10 to 39 s each on 16 vCPUs, summing to 2.5 min.", "Together these used 94 vCPU-minutes."]}}